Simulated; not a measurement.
{"title": "Selective deposition: Hf(OiPr)₄ [tetraisopropoxohafnium] on a layer of the inhibitor Hacac [acetylacetone (enol)] on bare Cu(111)", "layer": {"each_molecule_binds_by": "Hacac → C₅H₇O₂* + ½ H₂", "molecules_in_the_full_cell": 4, "molecules_per_nm2": 2.7, "note": "The layer is taken as given here, whether or not it would form and last at a process's temperature."}, "notation": "A star marks what is bound to the surface, and an inhibitor's group is written as its formula in square brackets.", "series": [{"series": "Selective deposition: Hf(OiPr)₄ [tetraisopropoxohafnium] on a layer of Hacac [acetylacetone (enol)] on each surface", "what_changes": "the surface"}, {"series": "Selective deposition: each precursor on a layer of Hacac [acetylacetone (enol)] on bare Cu(111)", "what_changes": "the precursor"}, {"series": "Selective deposition: Hf(OiPr)₄ [tetraisopropoxohafnium] on a layer of each inhibitor on bare Cu(111)", "what_changes": "the inhibitor"}], "method": {"slab": "The slab was cut from the bulk crystal, with 4 atomic layers. The lowest 2 are held at the bulk's places. Its pattern was then repeated in a wider cell. Learned potentials proposed the layer's packing. For this record DFT relaxed all but the 54 held atoms of the slab's 164 (Cu₁₀₈C₂₀H₂₈O₈), in a periodic cell of 13.08 by 13.08 Å at 120° (1.48 nm²) that is 30 Å high. Those atoms and that height are the full layer's.", "dft": "Plane-wave PAW DFT, with a cutoff of 540 eV (around which the plane waves fade out), a 2×2 mesh of k-points shifted from Γ by 0.5 and 0.5 of a step, Gaussian smearing of 0.2 eV and a dipole correction. Each gas is one molecule in a box, at the same cutoff. Structures were converged on r²SCAN+rVV10's own forces, to 0.05 eV/Å, or at worst 0.1, unless a doubt says otherwise, by our optimiser, in which a learned potential only chooses the next point. Each energy is then a single point with a search for lower electronic states, magnetic ones included. The values in optB88-vdW and rev-vdW-DF2 are such single points on r²SCAN+rVV10's structures, and not those methods' own minima or saddles.", "search": "The structures were proposed by the potential PET-MAD (PET-MAD-S 1.6, learned from r²SCAN without spin), with D3(BJ) added. For binding, the whole precursor was dropped on the layer from up to 28 starts, and the lowest were briefly annealed with the layer. A reaction's own start counts as bound too, unless the potential's way in to it has a hump that would hinder it. A lower start behind such a hump is noted, or listed as a reaction if it binds by over 1.8 eV. Each search's energies count from the lowest, in DFT, of a few forms of the layer alone, among them any lower one that it had itself made. These reactions were searched, unless a note says otherwise: the sort that is fastest on the clean face and up to two others, at the roomiest places that the layer leaves, and the likeliest of a few sorts of attack on the inhibitor. For each, the precursor was lowered into the layer from up to 28 starts, held with its bonds half made, and annealed. The lowest structures were climbed to saddles, or scanned along those bonds. Where the top was low, the precursor was also drawn back out by stages, to look for a higher point on its way in. DFT then converged the best path's top and its products, but didn't follow the path between them. A saddle has a negative curvature in DFT along the reacting bonds, and may have soft unstable motions besides. Where none was reached, the top is a structure that springs held, without the springs' energy, which can lie above or below the true saddle. Where the way in has a top too, the values are for the one whose free energy at 500 K is estimated to be higher, and each rate takes whichever is higher by its own method and temperature. A second learned potential also annealed some of the best structures, and its structure is used where DFT found that clearly lower. A lower pose or path, or another reaction altogether, may exist.", "states": "All of these are r²SCAN+rVV10's, unless a key names another method. An atom's number is its place in the cell, and a bonded neighbour is any atom within about 1.3 times the sum of the covalent radii, which at a saddle can be a mere contact. Energies count from the surface before the step, with any arriving gas far away. The dipole is the whole cell's, and is positive where its positive end is on top. The room above a site is the mean distance to the inhibitors' nearest heavy atom from points 1.5, 3 and 4.5 Å above it, each counted up to 6 Å. Positions are those of the precursor and the atoms that hold it, with the vacuum along +z.", "rates": "Rates are by transition-state theory, from each named method's energies on r²SCAN+rVV10's structures, with a value for each temperature. The spread is the range of the methods' logarithms. rev-vdW-DF2 and optB88-vdW are close kin, so their agreement shows little. Gases are ideal, with their translation, rigid rotation, symmetry number and spin. Estimated vibrations come from a rule of ours, which turns a gas's rigid motions into soft vibrations and is fitted to calculated ones, so their prefactors are only typical ones. On 919 calculated states, most of them outside that fit, it misses the free energy's thermal part by 12% on average (about 13-fold in a rate at 280 °C), and by far more with bulky ligands, so it's shifted to match a like calculated state where there is one. For a bulky precursor that is bonded or reacting on an insulator's layer, that shift instead comes from fits of ours to how tightly its structure is held, made on about 4,000 calculated states. With each face left out in turn, they miss those states' thermal part by 5% on average (about threefold in a rate at 250 °C). They're less sure in the most crowded states, and at a top that is no saddle. On a conductor's layer the same fits are used, and are less sure, since they were made on insulators. They're corrected there by half of their mean miss on the clean face, for that precursor or else for others. Every site is taken to cover 0.2 nm², to match the calculated one, to ignore its neighbours and to trap each molecule that strikes it while it's empty. Desorption follows from that by detailed balance. “At once” marks a constant over kT/h, about 10¹³ s⁻¹, where this theory fails and no spread is given. A reaction's rate is how fast an unreacted site is converted for good, if that were its only reaction. A product can fall back until its by-product leaves, or until a further step uses it up, which is assumed to take a second. Only the time that a site spends unreacted is counted, so a rate can exceed that step's. An H atom that splits off an arriving molecule on a metal is assumed not to return. The rate includes the wait for a molecule, so it can't exceed the collisions, and methods that all reach that limit may still differ on the barrier. Tunnelling, other conformers and a weakly bound molecule's free gliding are left out, so the spread isn't the whole error. These are single steps on an ideal face, and not rates of growth."}, "known_errors": ["This method's transition states missed our check against measurements: r²SCAN+rVV10 put 18 of 19, mostly of small molecules on silicon and metals, lower against the gas than experiments do, and was off by 0.38 eV on average (76% of their mean size, or 3.7 decades in a rate at 250 °C), and rev-vdW-DF2 by 0.30 eV (59%). A second check judged r²SCAN+rVV10's mean errors by pass marks that we fixed beforehand. Its measurements are mostly of small molecules, and its desorptions mostly of weakly bound ones, near 200 K. The 55 free-energy barriers to desorption from metals were 22% off, mostly too high, which passes, but is no better than guessing one value for all (rev-vdW-DF2 was 30% off, mostly too low, and misses). Without Au and Ag r²SCAN+rVV10's error is 32%, which would miss. The 31 on bare oxides and graphite were 18% off, which passes (rev-vdW-DF2 was 29% off, and misses). The 20 prefactors of desorption were 1.5 decades off, mostly too high, which only just passes, but is no better than guessing one value for all. The 16 free-energy barriers to a first reaction on metals were 26% off, mostly too low, which misses (rev-vdW-DF2 was 26% off, mostly too low, and misses). The 14 free-energy barriers to a layer's decomposition on metals were 51% off, mostly too high, which misses, and is no better than guessing one value for all (rev-vdW-DF2 was 50% off, and misses). The worst was four times too high, in a perfect layer that left its fragments no free site, and 3 more layers gave no value. The 10 chances that a precursor reacts at a collision were 4.2 decades off, too high in 8, which misses, and is no better than guessing one value for all (rev-vdW-DF2 was 4.0 decades off, too high in 8, and misses). About half of those references are our estimates from the dose that saturates a face, whereas the calculation is for its best site. The 12 chances that H₂ or CH₄ reacts at a collision with a metal were 1.6 decades off, too high in 12, which passes (rev-vdW-DF2 was 1.0 decades off, too high in 10, and passes). The 43 full layers' densities were 27% off, which misses. On metals the outcome was right for 42 of 43 molecules that react on heating, and 18 of 27 that leave whole, which misses. Another 5 of its slowest cases hadn't ended. No rate was checked for a precursor of Mo, Ru or Hf, on a native oxide, or for any precursor on a layer.", "The layer is one packing in a small periodic cell, on an ideal slab, and a missing molecule repeats in every cell. A real layer has a range of gaps, and boundaries and dirt, and can spread aside to make room. A co-reactant can also change it, as by hydrolysing a silane's remaining ligands. So these numbers don't say whether a real film grows. No barrier in a layer has been checked against a measurement.", "Forty cases on layers were searched again, from another seed and with twice the effort. In r²SCAN+rVV10, 76 bound states moved by 0.06 eV on average (5% of the binding), and three were lower by 0.2 to 0.9 eV. 126 reactions' tops moved by 0.15 eV (13% of their mean distance from the gas's level): 12 were lower by 0.2 to 1.3 eV, and 14 higher by 0.2 to 1.0. So the fastest rate at 250 °C moved over a hundredfold on 17 of 75 faces. Both searches share their potentials and their rules for sites, and can miss the same path.", "Outside the rates, energies are electronic ones, extrapolated to no smearing, with no zero-point, thermal or entropy terms and no spin–orbit coupling. They hold for this slab and coverage, and the slab's size wasn't varied for this case.", "These are calculated steps on ideal slabs, and no forecast of whether or where a film grows, even where the methods agree. A rule that we built on such steps called 22 of 50 published cases of selective deposition rightly (44%), where always saying “no selectivity” gets 25."], "on_the_full_layer": {"the_layer_alone": {"room_above_the_roomiest_site_Å": 2.5, "work_function_eV": 3.07, "dipole_e_Å": 1.56}, "binding": {"doubts": ["Some of these results are doubtful; see the notes after them."], "value": {"quantity": "adsorption energy of the whole precursor, which is negative where it binds", "eV": {"r²SCAN+rVV10": -0.99, "optB88-vdW": -1.25, "rev-vdW-DF2": -0.74}, "agreement": "The slab's 3 methods with dispersion agree on the sign, and span 0.51 eV, or 52% of r²SCAN+rVV10's value."}, "held_by": "bonding of its Hf to an inhibitor's O", "shortest_distances_Å": {"its Hf to an inhibitor's O": 2.2}, "height_of_its_Hf_above_the_undisturbed_layer's_highest_heavy_atom_Å": 1.9, "bader_charge_of_the_bound_molecule_e": -0.01, "notes_on_the_results": {"doubts": ["The search moved inhibitors by up to 3.7 Å across the face, and the energies include that. No barrier to those moves was calculated, so the layer may block more than this shows."]}}, "reactions": [{"sort": "scission of its Hf–OiPr bond", "equation": "Hf(OiPr)₄ → Hf(OiPr)₃* + OiPr*"}, {"sort": "scission of one of its C–H bonds", "equation": "Hf(OiPr)₄ → C₁₂H₂₇HfO₄* + H*, by C–H scission"}, {"sort": "an attack at the O that anchors the inhibitor, with a ligand going to the face's Cu", "equation": "[C₅H₇O₂]* + Hf(OiPr)₄ → OiPr* + [C₅H₇O₂]Hf(OiPr)₃*"}], "rates": {"celsius": [150, 250, 350], "gas_pressure_Pa": 10, "log10_collisions_with_a_site_per_second": [4.1, 4.1, 4.0], "the_whole_molecule": {"vibrations": "estimated", "entropy_of_adsorption_J_per_mol_K_at_250_C_and_1_bar": -274, "desorption": {"log10_rate_constant_per_second": {"r²SCAN+rVV10": [11.1, "at once", "at once"], "rev-vdW-DF2": ["at once", "at once", "at once"], "optB88-vdW": [8.0, 10.7, 12.6]}}, "log10_share_of_sites_taken_if_it_did_not_react": {"r²SCAN+rVV10": [-7.0, -9.2, -10.6], "rev-vdW-DF2": [-10.0, -11.6, -12.7], "optB88-vdW": [-3.9, -6.7, -8.5], "spread": [6.1, 4.9, 4.2]}}, "reactions": [{"equation": "Hf(OiPr)₄ → Hf(OiPr)₃* + OiPr*"}, {"equation": "Hf(OiPr)₄ → C₁₂H₂₇HfO₄* + H*, by C–H scission"}, {"equation": "[C₅H₇O₂]* + Hf(OiPr)₄ → OiPr* + [C₅H₇O₂]Hf(OiPr)₃*, where the inhibitor's group is in square brackets", "note": "By r²SCAN+rVV10 at 150 °C its product mostly falls back, so its rate rests on the assumed further step, and would be higher if that is quicker.", "vibrations": "estimated", "over_its_transition_state_from_the_bound_molecule": {"log10_prefactor_per_second_at_250_C": 12.3, "log10_rate_constant_per_second": {"r²SCAN+rVV10": [3.3, 5.0, 6.2], "rev-vdW-DF2": [2.9, 4.7, 5.9], "optB88-vdW": [3.5, 5.2, 6.3], "spread": [0.6, 0.5, 0.4]}}, "log10_rate_per_site_per_second_if_it_were_the_only_reaction": {"r²SCAN+rVV10": [-5.4, -7.7, -9.3], "rev-vdW-DF2": [-7.5, -9.3, -10.6], "optB88-vdW": [-1.4, -4.5, -6.6], "spread": [6.1, 4.8, 4.0]}}]}}, "on_the_layer_with_one_molecule_missing": {"the_layer_alone": {"room_above_the_roomiest_site_Å": 4.1, "work_function_eV": 3.22, "dipole_e_Å": 1.43}, "binding": {"value": {"quantity": "adsorption energy of the whole precursor, which is negative where it binds", "eV": {"r²SCAN+rVV10": -1.09, "optB88-vdW": -1.18, "rev-vdW-DF2": -0.65}, "agreement": "The slab's 3 methods with dispersion agree on the sign, and span 0.53 eV, or 49% of r²SCAN+rVV10's value."}, "held_by": "bonding of its Hf to an inhibitor's O and bonding of its O to the face's Cu", "shortest_distances_Å": {"its O to the face's Cu": 2.09, "its Hf to an inhibitor's O": 2.16}, "height_of_its_Hf_above_the_undisturbed_layer's_highest_heavy_atom_Å": 0.2, "bader_charge_of_the_bound_molecule_e": -0.03}, "reactions": [{"sort": "scission of its Hf–OiPr bond", "equation": "Hf(OiPr)₄ → Hf(OiPr)₃* + OiPr*"}], "not_searched": ["No further reaction was searched, since in the learned potential the precursor reacts freely with the face itself."], "rates": {"celsius": [150, 250, 350], "gas_pressure_Pa": 10, "log10_collisions_with_a_site_per_second": [4.1, 4.1, 4.0], "the_whole_molecule": {"vibrations": "estimated", "entropy_of_adsorption_J_per_mol_K_at_250_C_and_1_bar": -277, "desorption": {"log10_prefactor_per_second_at_250_C": 22.3, "arrhenius_activation_energy_eV_at_250_C": {"r²SCAN+rVV10": 1.01, "optB88-vdW": 1.1}, "log10_rate_constant_per_second": {"r²SCAN+rVV10": [10.2, 12.6, "at once"], "rev-vdW-DF2": ["at once", "at once", "at once"], "optB88-vdW": [9.1, 11.7, "at once"]}}, "log10_share_of_sites_taken_if_it_did_not_react": {"r²SCAN+rVV10": [-6.1, -8.5, -10.1], "rev-vdW-DF2": [-11.4, -12.7, -13.6], "optB88-vdW": [-5.0, -7.6, -9.3], "spread": [6.4, 5.1, 4.3]}}, "reactions": [{"equation": "Hf(OiPr)₄ → Hf(OiPr)₃* + OiPr*"}]}}, "run_times": ["annealing of the layer with the learned potential PET-MAD and D3(BJ), 2 runs (150 to 164 atoms): 570 to 746 s each on 16 vCPUs (AMD EPYC).", "search for the precursor's poses on the layer with the learned potential PET-MAD and D3(BJ), 2 runs (195 to 209 atoms): 1,514 to 1,671 s each on 16 vCPUs (AMD EPYC).", "search for the precursor's reaction in the layer with the learned potential PET-MAD and D3(BJ), 4 runs (195 to 209 atoms): 3,976 to 6,255 s each on 16 vCPUs (AMD EPYC, Intel Xeon).", "r²SCAN+rVV10 relaxation of a molecule in the DFT code, with the learned potential PET-MAD choosing the steps (45 atoms): 133 s on 16 vCPUs (AMD EPYC).", "r²SCAN+rVV10 single point of a molecule in the DFT code, with a search for lower electronic states (45 atoms): 87 s on 16 vCPUs (AMD EPYC).", "r²SCAN+rVV10 relaxation, with the learned potential PET-MAD choosing the steps, 21 runs (150 to 209 atoms): 105 to 4,803 s each on 16 vCPUs (AMD EPYC, Intel Xeon).", "anneals by molecular dynamics, and relaxations with a learned potential, and not DFT, 10 runs (195 to 209 atoms): 78 to 227 s each on one shared H100.", "r²SCAN+rVV10 single point, with a search for lower electronic states, 11 runs (150 to 209 atoms): 1,118 to 6,638 s each on 16 vCPUs (AMD EPYC, Intel Xeon).", "r²SCAN+rVV10 search for a saddle in the DFT code, with the learned potential PET-MAD choosing the steps, 8 runs (195 to 209 atoms): 793 to 3,477 s each on 16 vCPUs (AMD EPYC, Intel Xeon).", "rev-vdW-DF2 single point, with a search for lower electronic states, 2 runs (150 to 164 atoms): 520 to 1,065 s each on 16 vCPUs (AMD EPYC).", "optB88-vdW single point, with a search for lower electronic states, 3 runs (150 to 209 atoms): 506 to 4,176 s each on 16 vCPUs (AMD EPYC, Intel Xeon).", "rev-vdW-DF2 single point of a molecule in the DFT code, with a search for lower electronic states (45 atoms): 51 s on 16 vCPUs (AMD EPYC).", "optB88-vdW single point of a molecule in the DFT code, with a search for lower electronic states (45 atoms): 54 s on 16 vCPUs (AMD EPYC).", "a run of the DFT code that needed more memory, 21 runs (195 to 209 atoms): 861 to 4,402 s each on 16 vCPUs (AMD EPYC, Intel Xeon).", "rev-vdW-DF2 single point, with a search for lower electronic states, 10 runs (195 to 209 atoms): 485 to 1,870 s each on 32 vCPUs (AMD EPYC, Intel Xeon).", "optB88-vdW single point, with a search for lower electronic states, 9 runs (195 to 209 atoms): 407 to 1,557 s each on 32 vCPUs (AMD EPYC, Intel Xeon).", "r²SCAN+rVV10 single point, with a search for lower electronic states, 2 runs (195 atoms): 906 to 984 s each on 32 vCPUs (Intel Xeon)."]}